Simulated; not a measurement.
{"series": "A free film of a compound in the phase tetragonal (P4₂/nmc) with (101) faces, 5 layers of cations thick, with its lattice free, bare", "what_changes": "the compound", "about": "These values are gathered from the members' own records, and the series may have further members that aren't given here. A pair of members is compared in the methods that have both. The methods disagree on it if two put it in opposite orders, each by more than any stated margin, and it's otherwise too close to tell if one is within that margin. Signs are counted likewise. A percentage is null where the mean size is within the margin. Agreement between methods doesn't show that they're right.", "quantities": [{"quantity": "the mean surface energy of its two faces, in J/m²", "methods_and_checks": ["Single points, in VASP unless another code is named, on r²SCAN+rVV10 structures that the learned potential PET-MAD searched, at 0 K with static nuclei. One-shot HSE06 is HSE06's energy and levels on r²SCAN+rVV10's orbitals, without self-consistency. r²SCAN+rVV10's bare surface energies, as means over Wulff shapes, against 17 measured on oxides, nearly all by calorimetry on powders: 28% off on average (our mark is 25%), and 7 are too large in size; the changes between them are 79% off (mark 50%), and 37 of 49 go the right way. This missed our marks. The measurements disagree too: monoclinic ZrO2 has 3.45 J/m² by its heat of solution (Radha et al., 2009), and 1.93 by that of adsorbing water (Drazin and Castro, 2015). r²SCAN+rVV10's shifts of the outer atoms, against 18 from diffraction on TiO2, Al2O3, MgO and ZnO: 64% off on average (our mark is 40%), and 12 are too large in size; 16 of 18 have the right sign. This missed our marks. A search with twice the effort, from another seed, found a lower form, by over 0.02 J/m², in 0 of 40 bare films that keep their phase. The largest gain was 0.00 J/m², or 0% of their mean surface energy. The records give the forms so found, but a film with no such start may have missed as much."], "members": [{"member": "HfO2", "note": "It has left its phase, as it was cut."}, {"member": "ZrO2", "r²SCAN+rVV10": 1.318, "r²SCAN": 1.126, "PBEsol": 1.025, "LDA": 1.157, "one-shot HSE06": 1.002}, {"member": "Hf0.5Zr0.5O2", "r²SCAN+rVV10": 1.346, "r²SCAN": 1.145, "PBEsol": 1.051, "LDA": 1.192, "one-shot HSE06": 1.02}], "agreement": {"margin": 0.02, "all methods": {"on_each_member's_sign": {"agree": 2, "disagree": 0}, "on_each_pair's_order": {"agree": 0, "disagree": 0, "too_close_to_tell": 1}}, "r²SCAN against r²SCAN+rVV10": {"on_each_member's_sign": {"agree": 2, "disagree": 0}, "on_each_pair's_order": {"agree": 0, "disagree": 0, "too_close_to_tell": 1}, "mean_difference": -0.197, "mean_absolute_difference_as_percent_of_the_mean_size": 14.8, "mean_absolute_difference_in_changes_between_members_as_percent_of_their_mean_size": 32.1}, "PBEsol against r²SCAN+rVV10": {"on_each_member's_sign": {"agree": 2, "disagree": 0}, "on_each_pair's_order": {"agree": 1, "disagree": 0}, "mean_difference": -0.294, "mean_absolute_difference_as_percent_of_the_mean_size": 22.1, "mean_absolute_difference_in_changes_between_members_as_percent_of_their_mean_size": 7.1}, "LDA against r²SCAN+rVV10": {"on_each_member's_sign": {"agree": 2, "disagree": 0}, "on_each_pair's_order": {"agree": 1, "disagree": 0}, "mean_difference": -0.158, "mean_absolute_difference_as_percent_of_the_mean_size": 11.8, "mean_absolute_difference_in_changes_between_members_as_percent_of_their_mean_size": 25.0}, "one-shot HSE06 against r²SCAN+rVV10": {"on_each_member's_sign": {"agree": 2, "disagree": 0}, "on_each_pair's_order": {"agree": 0, "disagree": 0, "too_close_to_tell": 1}, "mean_difference": -0.321, "mean_absolute_difference_as_percent_of_the_mean_size": 24.1, "mean_absolute_difference_in_changes_between_members_as_percent_of_their_mean_size": 35.7}}}, {"quantity": "the film's energy over the compound's usual crystal, in meV per cation", "methods_and_checks": ["Single points, in VASP unless another code is named, on r²SCAN+rVV10 structures that the learned potential PET-MAD searched, at 0 K with static nuclei. One-shot HSE06 is HSE06's energy and levels on r²SCAN+rVV10's orbitals, without self-consistency. r²SCAN+rVV10's bare surface energies, as means over Wulff shapes, against 17 measured on oxides, nearly all by calorimetry on powders: 28% off on average (our mark is 25%), and 7 are too large in size; the changes between them are 79% off (mark 50%), and 37 of 49 go the right way. This missed our marks. The measurements disagree too: monoclinic ZrO2 has 3.45 J/m² by its heat of solution (Radha et al., 2009), and 1.93 by that of adsorbing water (Drazin and Castro, 2015). r²SCAN+rVV10's shifts of the outer atoms, against 18 from diffraction on TiO2, Al2O3, MgO and ZnO: 64% off on average (our mark is 40%), and 12 are too large in size; 16 of 18 have the right sign. This missed our marks. A search with twice the effort, from another seed, found a lower form, by over 0.02 J/m², in 0 of 40 bare films that keep their phase. The largest gain was 0.00 J/m², or 0% of their mean surface energy. The records give the forms so found, but a film with no such start may have missed as much."], "members": [{"member": "HfO2", "note": "It has left its phase, as it was cut.", "r²SCAN+rVV10": 434.9, "r²SCAN": 384.6, "PBEsol": 350.5, "LDA": 392.5, "one-shot HSE06": 349.3}, {"member": "ZrO2", "r²SCAN+rVV10": 434.9, "r²SCAN": 399.4, "PBEsol": 369.7, "LDA": 383.2, "one-shot HSE06": 380.9}, {"member": "Hf0.5Zr0.5O2", "r²SCAN+rVV10": 473.6, "r²SCAN": 436.4, "PBEsol": 402.3, "LDA": 420.2, "one-shot HSE06": 412.8}], "agreement": {"margin": 3.0, "all methods": {"on_each_member's_sign": {"agree": 3, "disagree": 0}, "on_each_pair's_order": {"agree": 2, "disagree": 1}}, "r²SCAN against r²SCAN+rVV10": {"on_each_member's_sign": {"agree": 3, "disagree": 0}, "on_each_pair's_order": {"agree": 2, "disagree": 0, "too_close_to_tell": 1}, "mean_difference": -41.0, "mean_absolute_difference_as_percent_of_the_mean_size": 9.2, "mean_absolute_difference_in_changes_between_members_as_percent_of_their_mean_size": 38.2}, "PBEsol against r²SCAN+rVV10": {"on_each_member's_sign": {"agree": 3, "disagree": 0}, "on_each_pair's_order": {"agree": 2, "disagree": 0, "too_close_to_tell": 1}, "mean_difference": -73.6, "mean_absolute_difference_as_percent_of_the_mean_size": 16.4, "mean_absolute_difference_in_changes_between_members_as_percent_of_their_mean_size": 49.6}, "LDA against r²SCAN+rVV10": {"on_each_member's_sign": {"agree": 3, "disagree": 0}, "on_each_pair's_order": {"agree": 2, "disagree": 0, "too_close_to_tell": 1}, "mean_difference": -49.2, "mean_absolute_difference_as_percent_of_the_mean_size": 11.0, "mean_absolute_difference_in_changes_between_members_as_percent_of_their_mean_size": 28.4}, "one-shot HSE06 against r²SCAN+rVV10": {"on_each_member's_sign": {"agree": 3, "disagree": 0}, "on_each_pair's_order": {"agree": 2, "disagree": 0, "too_close_to_tell": 1}, "mean_difference": -66.8, "mean_absolute_difference_as_percent_of_the_mean_size": 14.9, "mean_absolute_difference_in_changes_between_members_as_percent_of_their_mean_size": 81.7}}}, {"quantity": "the film's gap, in eV", "methods_and_checks": ["Single points, in VASP unless another code is named, on r²SCAN+rVV10 structures that the learned potential PET-MAD searched, at 0 K with static nuclei. One-shot HSE06 is HSE06's energy and levels on r²SCAN+rVV10's orbitals, without self-consistency. The crystals' ionisation energies in HSE06, one-shot or self-consistent, against 9 from photoemission on oxides and GaN: 7% off on average (our mark is 10%), and 3 are too large in size; the changes between them are 71% off (mark 50%), and 24 of 27 go the right way. This missed our marks. A search with twice the effort, from another seed, found a lower form, by over 0.02 J/m², in 0 of 40 bare films that keep their phase. The largest gain was 0.00 J/m², or 0% of their mean surface energy. The records give the forms so found, but a film with no such start may have missed as much. One-shot gaps are wider than self-consistent ones by 10% in TiO2, 32% in CeO2, and within 5% of them in our other compounds that had both."], "members": [{"member": "HfO2", "note": "It has left its phase, as it was cut.", "r²SCAN+rVV10": 4.85, "one-shot HSE06": 6.01}, {"member": "ZrO2", "r²SCAN+rVV10": 4.33, "one-shot HSE06": 5.55}, {"member": "Hf0.5Zr0.5O2", "r²SCAN+rVV10": 4.46, "one-shot HSE06": 5.71}], "agreement": {"margin": 0.05, "one-shot HSE06 against r²SCAN+rVV10": {"on_each_member's_sign": {"agree": 3, "disagree": 0}, "on_each_pair's_order": {"agree": 3, "disagree": 0}, "mean_difference": 1.21, "mean_absolute_difference_as_percent_of_the_mean_size": 26.6, "mean_absolute_difference_in_changes_between_members_as_percent_of_their_mean_size": 17.3}}}, {"quantity": "the crystal's ionisation energy through the film's faces, as their mean, in eV", "methods_and_checks": ["Single points, in VASP unless another code is named, on r²SCAN+rVV10 structures that the learned potential PET-MAD searched, at 0 K with static nuclei. One-shot HSE06 is HSE06's energy and levels on r²SCAN+rVV10's orbitals, without self-consistency. The crystals' ionisation energies in HSE06, one-shot or self-consistent, against 9 from photoemission on oxides and GaN: 7% off on average (our mark is 10%), and 3 are too large in size; the changes between them are 71% off (mark 50%), and 24 of 27 go the right way. This missed our marks. A search with twice the effort, from another seed, found a lower form, by over 0.02 J/m², in 0 of 40 bare films that keep their phase. The largest gain was 0.00 J/m², or 0% of their mean surface energy. The records give the forms so found, but a film with no such start may have missed as much. One-shot gaps are wider than self-consistent ones by 10% in TiO2, 32% in CeO2, and within 5% of them in our other compounds that had both."], "members": [{"member": "HfO2", "note": "It has left its phase, as it was cut."}, {"member": "ZrO2", "r²SCAN+rVV10": 7.73, "one-shot HSE06": 8.44}, {"member": "Hf0.5Zr0.5O2", "r²SCAN+rVV10": 7.77, "one-shot HSE06": 8.47}], "agreement": {"margin": 0.05, "one-shot HSE06 against r²SCAN+rVV10": {"on_each_member's_sign": {"agree": 2, "disagree": 0}, "on_each_pair's_order": {"agree": 0, "disagree": 0, "too_close_to_tell": 1}, "mean_difference": 0.705, "mean_absolute_difference_as_percent_of_the_mean_size": 9.1, "mean_absolute_difference_in_changes_between_members_as_percent_of_their_mean_size": null}}}, {"quantity": "the mean strain of the free lattice, in per cent", "methods_and_checks": ["Single points, in VASP unless another code is named, on r²SCAN+rVV10 structures that the learned potential PET-MAD searched, at 0 K with static nuclei. One-shot HSE06 is HSE06's energy and levels on r²SCAN+rVV10's orbitals, without self-consistency. It hasn't been checked against measurements. A search with twice the effort, from another seed, found a lower form, by over 0.02 J/m², in 0 of 40 bare films that keep their phase. The largest gain was 0.00 J/m², or 0% of their mean surface energy. The records give the forms so found, but a film with no such start may have missed as much."], "members": [{"member": "HfO2", "note": "It has left its phase, as it was cut.", "r²SCAN+rVV10": -7.3}, {"member": "ZrO2", "r²SCAN+rVV10": -2.89}, {"member": "Hf0.5Zr0.5O2", "r²SCAN+rVV10": -3.19}]}]}